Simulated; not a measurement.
{"formula": "CsTl2IF2", "space_group": "P2_1/m", "property": "electric field gradients and quadrupole couplings", "method": {"name": "r²SCAN+rVV10", "program": "dft", "known_error": "In our tests on 74 crystals, 83 quadrupole couplings of various elements lay typically 10% from the measured ones, and within 25% four times in five, though small ones can be far off."}, "notes": ["The gradients are for atoms at rest. Vzz is the tensor's principal value of largest size. A coupling is the size of eQVzz/h, for the isotope's tabulated quadrupole moment Q (Stone, IAEA, INDC(NDS)-0833, 2021). A site's number counts its element's sites in the structure's order.", "Spin–orbit coupling is left out, which can move the gradients at and beside Tl and I. In our tests it moved some heavy elements' by next to nothing, and Bi's in Bi₂Se₃ by over half.", "We haven't compared a gradient at Tl1 and Tl2 with measurement, so the known error doesn't cover it.", "The remaining notes are on the crystal's structure and ground state.", "Without spin–orbit coupling, the gap in r²SCAN+rVV10 of a halide of Tl or Pb is typically about 10% too narrow.", "With spin–orbit coupling a gap in r²SCAN+rVV10 is usually too narrow, so it needn't be nearer the real one than the gap without."], "caution": "Some of these results are doubtful; see the notes after them.", "values": {"sites": {"Cs": {"Vzz_1e21_V_per_m2": 8.17, "asymmetry": 0.81, "isotope": "133Cs", "quadrupole_coupling_size_MHz": 0.678, "highest_NQR_line_MHz": 0.135}, "Tl1": {"Vzz_1e21_V_per_m2": 9.71, "asymmetry": 0.85}, "Tl2": {"Vzz_1e21_V_per_m2": -18.1, "asymmetry": 0.93}, "I": {"Vzz_1e21_V_per_m2": 8.05, "asymmetry": 0.63, "Vzz_axis": "at 42° to its shortest bond (to Tl)", "isotope": "127I", "quadrupole_coupling_size_MHz": 134, "highest_NQR_line_MHz": 37.7}, "F": {"Vzz_1e21_V_per_m2": 3.92, "asymmetry": 0.53}}}, "structure": {"cell": {"a": 7.294, "b": 6.602, "c": 7.65, "beta": 100.42}, "sites": [["Cs", "2e", 0.158, 0.25, 0.4616], ["Tl", "2e", 0.0948, 0.25, 0.9686], ["Tl", "2e", 0.6003, 0.25, 0.1743], ["I", "2e", 0.6633, 0.25, 0.7292], ["F", "4f", 0.1447, 0.5153, 0.7611]], "relaxed_in": "r²SCAN+rVV10", "starting_structure": "a calculated one from the Alexandria database"}, "ground_state": {"method": "r²SCAN+rVV10", "program": "dft", "energy_above_hull_meV_per_atom": 16, "magnetic_order": "none"}, "notes_on_the_results": {"notes": ["By Löwdin's projections, I's p orbital along the axis of Vzz holds 1.72 electrons, and the two across it 1.77 each on average. These counts move charge from anions to cations, so they compare only between sites with like neighbours, and to about 0.03 electron. In our tests an imbalance of under 0.2 electron followed the gradient poorly.", "Where the asymmetry is near 1, Vzz's sign and axis say little."]}, "run_times": {"this_property": ["r²SCAN+rVV10 single point with electric field gradients (12 atoms, 120 k-points): 10 s on 16 vCPUs (Intel Xeon).", "r²SCAN+rVV10 single point (12 atoms, 120 k-points): 18 s on 16 vCPUs (Intel Xeon).", "Together these used 7.5 vCPU-minutes."]}}